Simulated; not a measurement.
{"formula": "PdAs2O6", "space_group": "P-31m", "property": "refractive index and optical absorption", "method": {"name": "r²SCAN by independent particles, moved to HSE06's gap, without excitons, local fields, phonons or spin–orbit coupling", "program": "dft", "known_error": "We have no test on magnets, and in our tests on 54 other crystals with direct gaps over 1.2 eV, it missed the refractive index measured below the gap by 3% on average."}, "notes": ["In a magnet one shift for all transitions is crude, and those within an ion's own shell, which colour many such crystals, are missing.", "The onsets share the error of HSE06's gap. In our one test on a magnet of a 4d or 5d metal HSE06's gap was about 2 eV wider than the measured one, and in 44 magnetic insulators of 3d metals it missed by 0.7 eV on average.", "The remaining notes are on the crystal's structure and ground state.", "r²SCAN can choose the wrong magnetic order, or give one to a crystal that really has none."], "caution": "The crystal's structure or ground state is in some doubt; see the notes after the results.", "structure": {"cell": {"a": 4.842, "c": 4.688}, "sites": [["Pd", "1a", 0, 0, 0], ["As", "2d", "1/3", "2/3", 0.5], ["O", "6k", 0.3719, 0, 0.2838]], "relaxed_in": "r²SCAN", "starting_structure": "a calculated one from the Materials Project"}, "values": {"refractive_index_at_long_wavelengths": 2.13, "electronic_permittivity": 4.52, "refractive_index_at_589_nm": 2.22, "refractive_index_at_589_nm_by_polarisation": {"across c": 2.19, "along c": 2.28}, "birefringence_at_long_wavelengths": 0.05, "birefringence_at_589_nm": 0.086, "abbe_number": 14, "onset_of_direct_absorption_at_1_per_μm_eV": 3.53, "onset_above_band_gap_eV": 0.07, "onset_of_direct_absorption_at_10_per_μm_eV": 3.58, "direct_absorption_at_589_nm_per_μm": 0, "efficiency_of_an_ideal_solar_cell_0.5_μm_thick_by_direct_absorption_percent": 1.1}, "ground_state": {"method": "r²SCAN", "program": "dft", "energy_above_hull_meV_per_atom": 0, "magnetic_order": "antiferromagnetic"}, "notes_on_the_results": {"notes": ["Every transition is moved up by 1.55 eV, which makes the least direct gap 3.53 eV, as in HSE06. The band gap in HSE06 is 3.46 eV, and without phonons nothing is absorbed between the two.", "The transition across r²SCAN's least direct gap is weak: its Kane energy 2|p|²/m is 0.08 eV, as a mean over polarisations (0.13 across c and 0.00 along c). No transition at that point up to 3.0 eV higher has a mean Kane energy of 1 eV. But absorption is strong just above that gap, so the transition across the least direct gap doesn't describe the edge.", "Up to 11 eV, the mean ε₂, smoothed, has peaks of 9.1 at 3.7 eV and 4.5 at 6.2 eV.", "The remaining notes are on the crystal's structure and ground state.", "Without a U, the gap in r²SCAN of a compound with moments on an open d shell can be several times too narrow."]}, "run_times": {"this_property": ["HSE06 single point with band energies (18 atoms, 48 k-points, bands at 5 k-points, spin-polarised): 4.2 min on 16 vCPUs (Intel Xeon).", "r²SCAN single point with independent-particle optics, 2 runs (18 atoms, 256 k-points, spin-polarised): 7 s (1 k-point for the optics, 35 empty bands) and 6.1 min (56 empty bands) on 16 vCPUs (AMD EPYC).", "Together these used 2.8 vCPU-hours."]}}